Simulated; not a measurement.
{"formula": "In4AsP3", "space_group": "Amm2", "property": "shifts of the vibrations at Γ with pressure", "method": {"name": "harmonic modes at Γ, from force constants by displacements in r²SCAN+rVV10, in cells with 2% less and more volume, with the shape and atoms relaxed", "program": "The DFT code, with our own scripts for the modes and their slopes", "known_error": "In our tests on 14 insulators without moments, half of 62 measured slopes, all under 10 cm⁻¹ per GPa, were met within 0.4, and nine in ten within 1.1."}, "notes": ["A Grüneisen parameter is −d ln ν/d ln V, and a slope is that times the frequency over the bulk modulus, both at zero pressure and 0 K.", "Under 50 cm⁻¹ neither a Grüneisen parameter nor a slope counts as a value, since a small error in the forces can change them much.", "In our tests, two codes' Grüneisen parameters differed by up to 0.15 for lines above 170 cm⁻¹, and mostly by up to 0.4 for those from 90 to 150, and none under 90 was compared. For a line near 90 cm⁻¹ that pressure softens fast, they were −5.9 and −4.4.", "Polar modes are taken at their transverse frequencies."], "caution": "The crystal's structure or ground state is in some doubt; see the notes after the results.", "structure": {"cell": {"a": 4.195, "b": 8.392, "c": 11.87}, "sites": [["In", "2a", 0, 0, 0], ["In", "2a", 0, 0, 0.4955], ["In", "4e", 0.5, 0.2456, 0.2438], ["As", "2b", 0.5, 0, 0.8704], ["P", "2b", 0.5, 0, 0.371], ["P", "4d", 0, 0.2493, 0.6208]], "relaxed_in": "r²SCAN+rVV10", "starting_structure": "a calculated one from the Materials Project"}, "values": {"highest_mode_slope_cm-1_per_GPa": 6.5, "highest_mode_gruneisen_parameter": 1.35, "least_gruneisen_parameter_of_modes_from_50_cm-1": -1.8, "modes": [{"frequency_cm-1": 47, "symmetry": "B1", "allowed_in": "Raman and infrared", "gruneisen_parameter": null, "slope_cm-1_per_GPa": null, "kinetic_energy_and_motion": "In 71%, As 23%"}, {"frequency_cm-1": 50, "symmetry": "A1", "allowed_in": "Raman and infrared", "gruneisen_parameter": null, "slope_cm-1_per_GPa": null, "kinetic_energy_and_motion": "In 76%"}, {"frequency_cm-1": 51, "symmetry": "B2", "allowed_in": "Raman and infrared", "gruneisen_parameter": -1.7, "slope_cm-1_per_GPa": -1.3, "kinetic_energy_and_motion": "In 79%"}, {"frequency_cm-1": 52, "symmetry": "A2", "allowed_in": "Raman", "gruneisen_parameter": -1.8, "slope_cm-1_per_GPa": -1.3, "kinetic_energy_and_motion": "In 83%, P 17%"}, {"frequency_cm-1": 63, "symmetry": "B2", "allowed_in": "Raman and infrared", "gruneisen_parameter": -1.7, "slope_cm-1_per_GPa": -1.6, "kinetic_energy_and_motion": "In 83%"}, {"frequency_cm-1": 65, "symmetry": "B1", "allowed_in": "Raman and infrared", "gruneisen_parameter": -1.5, "slope_cm-1_per_GPa": -1.5, "kinetic_energy_and_motion": "In 86%"}, {"frequency_cm-1": 162, "symmetry": "B2", "allowed_in": "Raman and infrared", "gruneisen_parameter": 0.8, "slope_cm-1_per_GPa": 1.9, "kinetic_energy_and_motion": "In 96%"}, {"frequency_cm-1": 163, "symmetry": "A1", "allowed_in": "Raman and infrared", "gruneisen_parameter": 0.8, "slope_cm-1_per_GPa": 2.0, "kinetic_energy_and_motion": "In 97%"}, {"frequency_cm-1": 177, "symmetry": "A1", "allowed_in": "Raman and infrared", "gruneisen_parameter": 1.04, "slope_cm-1_per_GPa": 2.7, "kinetic_energy_and_motion": "In 100%"}, {"frequency_cm-1": 221, "symmetry": "A1", "allowed_in": "Raman and infrared", "gruneisen_parameter": 1.36, "slope_cm-1_per_GPa": 4.4, "kinetic_energy_and_motion": "As 74%, In 26%; stretches In–As"}, {"frequency_cm-1": 222, "symmetry": "B2", "allowed_in": "Raman and infrared", "gruneisen_parameter": 1.43, "slope_cm-1_per_GPa": 4.7, "kinetic_energy_and_motion": "As 71%, In 29%; stretches In–As"}, {"frequency_cm-1": 225, "symmetry": "B1", "allowed_in": "Raman and infrared", "gruneisen_parameter": 1.34, "slope_cm-1_per_GPa": 4.5, "kinetic_energy_and_motion": "As 64%, In 36%; stretches In–As"}, {"frequency_cm-1": 297, "symmetry": "B1", "allowed_in": "Raman and infrared", "gruneisen_parameter": 1.4, "slope_cm-1_per_GPa": 6.1, "kinetic_energy_and_motion": "P 80%, In 20%; stretches In–P"}, {"frequency_cm-1": 298, "symmetry": "A1", "allowed_in": "Raman and infrared", "gruneisen_parameter": 1.41, "slope_cm-1_per_GPa": 6.2, "kinetic_energy_and_motion": "P 80%, In 19%; stretches In–P"}, {"frequency_cm-1": 299, "symmetry": "B2", "allowed_in": "Raman and infrared", "gruneisen_parameter": 1.41, "slope_cm-1_per_GPa": 6.2, "kinetic_energy_and_motion": "P 81%, In 19%; stretches In–P"}, {"frequency_cm-1": 305, "symmetry": "A2", "allowed_in": "Raman", "gruneisen_parameter": 1.45, "slope_cm-1_per_GPa": 6.5, "kinetic_energy_and_motion": "P 83%, In 17%; stretches In–P"}, {"frequency_cm-1": 310, "symmetry": "B1", "allowed_in": "Raman and infrared", "gruneisen_parameter": 1.49, "slope_cm-1_per_GPa": 6.8, "kinetic_energy_and_motion": "P 86%; stretches In–P"}, {"frequency_cm-1": 312, "symmetry": "B2", "allowed_in": "Raman and infrared", "gruneisen_parameter": 1.39, "slope_cm-1_per_GPa": 6.4, "kinetic_energy_and_motion": "P 84%, In 15%; stretches In–P"}, {"frequency_cm-1": 314, "symmetry": "A1", "allowed_in": "Raman and infrared", "gruneisen_parameter": 1.29, "slope_cm-1_per_GPa": 5.9, "kinetic_energy_and_motion": "P 93%; stretches In–P"}, {"frequency_cm-1": 319, "symmetry": "B2", "allowed_in": "Raman and infrared", "gruneisen_parameter": 1.36, "slope_cm-1_per_GPa": 6.4, "kinetic_energy_and_motion": "P 94%; stretches In–P"}, {"frequency_cm-1": 326, "symmetry": "A1", "allowed_in": "Raman and infrared", "gruneisen_parameter": 1.35, "slope_cm-1_per_GPa": 6.5, "kinetic_energy_and_motion": "P 98%; stretches In–P"}], "bulk_modulus_GPa": 68, "percent_change_of_axes_for_1_percent_of_volume": {"a": 0.34, "b": 0.34, "c": 0.32}}, "ground_state": {"method": "r²SCAN+rVV10", "program": "dft", "energy_above_hull_meV_per_atom": 4, "magnetic_order": "none"}, "notes_on_the_results": {"notes": ["A separate calculation of its harmonic spectrum, by frozen waves, found no imaginary mode at its own wavevectors.", "The remaining notes are on the crystal's structure and ground state.", "At its size, the gap in r²SCAN+rVV10 is typically 20 to 40% too narrow, by our tests, and can be under half the real one."]}, "run_times": {"this_property": ["r²SCAN+rVV10 relaxation in a fixed cell, 6 runs (8 atoms, 225 k-points): from 9 s (1 step) to 21 s (3 steps) on 16 vCPUs (AMD EPYC), summing to 89 s.", "r²SCAN+rVV10 finite-difference Γ-point phonons with their ground state, 4 runs (8 atoms): from 2.7 min (225 k-points) to 7.3 min (686 k-points) on 16 vCPUs (AMD EPYC), summing to 22 min.", "Together these used 6.2 vCPU-hours."]}}